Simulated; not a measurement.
{"material": "amorphous Nb₅₁Ta₄₉ oxide", "nominal_atomic_percent": {"Nb": 14.57, "O": 71.43, "Ta": 14.0}, "how_its_cells_were_made": "The learned potential PET-MAD-S 1.6 cooled 6 melts of about 98 atoms (starting temperature 4000 to 4400 K) at 89 to 98 K/ps, with its pressure corrected to DFT's, to 45% of their starting temperature, and then to 300 K in a few ps. VASP, in r²SCAN+rVV10 without spin, then relaxed each glass's atoms and volume at 0 K. Springs kept the hot anions from pairing. So fast a quench leaves more disorder than a real glass has, and the composition may really crystallise or unmix.", "cell": "Number 4 of 6. One cell's values scatter about the glass's.", "atoms_in_the_cell": {"Nb": 14, "O": 70, "Ta": 14}, "structure": {"method": "A learned potential's quench, last relaxed in r²SCAN+rVV10 by our DFT code.", "cubic_cell_side_angstrom": 11.161, "positions_angstrom": {"Nb": [[6.76, 4.24, 6.02], [1.16, 9.39, 5.33], [8.36, 6.71, 7.26], [0.55, 6.46, 7.79], [0.16, 9.56, 8.51], [5.93, 2.81, 1.99], [4.0, 6.59, 5.17], [2.41, 3.12, 3.19], [5.91, 5.47, 11.05], [8.47, 9.81, 5.97], [10.04, 9.08, 3.07], [4.79, 0.03, 5.54], [4.53, 2.62, 8.18], [0.93, 0.33, 1.99]], "O": [[10.51, 5.21, 8.58], [9.53, 2.62, 9.66], [10.32, 10.62, 1.96], [4.37, 10.25, 7.27], [6.27, 2.47, 8.79], [5.67, 9.72, 1.92], [1.34, 1.63, 8.28], [4.27, 3.34, 2.77], [4.03, 6.45, 7.04], [2.13, 7.82, 4.93], [4.15, 6.0, 11.02], [4.11, 8.11, 9.2], [10.27, 3.72, 0.96], [6.36, 9.86, 9.25], [8.42, 7.16, 9.06], [4.73, 8.15, 4.4], [0.54, 2.15, 2.74], [6.86, 3.64, 3.9], [5.49, 5.58, 4.78], [11.13, 7.96, 9.33], [10.26, 9.23, 5.21], [9.47, 9.38, 7.7], [3.89, 0.86, 8.98], [6.4, 10.05, 5.25], [8.23, 9.26, 3.8], [6.21, 4.89, 1.85], [3.72, 4.08, 8.89], [8.78, 0.28, 4.97], [5.97, 1.4, 5.45], [10.35, 0.02, 9.22], [5.81, 5.78, 9.18], [7.51, 8.14, 6.38], [10.66, 4.81, 4.49], [4.44, 10.78, 3.72], [8.95, 5.2, 2.61], [2.86, 5.53, 4.07], [0.74, 0.97, 0.17], [2.73, 1.21, 2.52], [8.13, 4.54, 10.34], [3.7, 1.51, 6.6], [7.67, 2.51, 1.0], [10.03, 6.79, 6.64], [1.24, 5.74, 6.22], [0.66, 3.52, 10.12], [1.99, 6.15, 8.96], [7.99, 2.84, 6.07], [0.79, 10.12, 3.62], [2.26, 2.91, 4.87], [5.75, 3.52, 11.03], [8.84, 9.34, 10.47], [6.66, 1.31, 2.99], [6.79, 7.33, 3.01], [7.1, 6.97, 0.29], [7.91, 5.72, 5.19], [5.1, 3.68, 6.66], [9.24, 2.49, 3.5], [2.65, 10.6, 5.6], [4.92, 1.39, 1.1], [2.28, 10.27, 1.5], [0.0, 7.45, 3.46], [10.18, 6.24, 11.11], [7.85, 0.8, 10.12], [4.22, 10.3, 11.06], [1.11, 4.64, 2.7], [0.64, 10.74, 6.85], [2.11, 10.1, 8.86], [9.34, 8.14, 1.63], [7.75, 11.03, 7.29], [0.9, 8.32, 7.09], [7.49, 5.01, 7.54]], "Ta": [[0.94, 6.0, 4.28], [2.43, 0.27, 7.45], [7.31, 5.56, 3.36], [3.91, 6.21, 9.0], [7.52, 2.69, 10.33], [4.11, 10.99, 1.72], [10.14, 4.51, 10.34], [6.2, 9.04, 3.55], [4.5, 9.97, 9.26], [10.38, 3.79, 2.81], [8.21, 10.5, 9.08], [0.15, 1.76, 9.74], [7.78, 1.76, 4.47], [8.8, 7.54, 10.98]]}}, "density": {"method": "The volume that VASP's r²SCAN+rVV10 gave after the learned potential's quench.", "known_error": "It was 4% from the measured density (root mean square) in 45 oxide glasses and dense films.", "g_per_cm3": 5.92}, "thermal_conductivity": {"method": "Calculated by the harmonic theory of Allen and Feldman, in r²SCAN+rVV10 without spin, by our plane-wave PAW DFT code. That relaxed the cell's atoms again at its volume, to 0.003 eV/Å, and found its force constants by perturbation theory, at 500 eV and Γ. They were interpolated to 4×4×4 wavevectors, with the long-ranged forces of the Born charges. A mode's diffusivity sums its couplings to the others by the heat flux, and we gave that sum's delta function a Gaussian's standard deviation of 1.1 meV, which is four spacings of the lower half of the modes. The modes have Bose–Einstein statistics, and the structure is frozen at every temperature. Anharmonicity, the long free paths of sound waves, any electrons' heat and a film's interfaces are left out.", "known_error": "It usually reads low, and it failed its check on films. For about 55 bulk oxide glasses at room temperature, it gave a median 0.8 of the measured value, and 0.65 to 1.1 for eight in ten. About a quarter of those were measured as diffusivities, which we multiplied by our own heat capacities. For 19 oxide and nitride films the median was 0.8 too, but that range was 0.5 to 1.6, and it predicted the changes between one laboratory's films no better than assuming none. In–Zn and In–Ga–Zn oxides read 0.45 to 0.75, and no oxide of Hf or Zr could be checked. Other temperatures are nearly unchecked, and the cold values can be much lower still, as Si₃N₄'s was at 100 K.", "at_300_k_w_per_m_k": 0.704, "along_x_y_and_z_at_300_k_w_per_m_k": [0.721, 0.729, 0.663], "by_temperature_w_per_m_k": {"100 K": 0.359, "150 K": 0.492, "200 K": 0.586, "250 K": 0.654, "300 K": 0.704, "400 K": 0.77, "500 K": 0.808, "600 K": 0.832}}, "dielectric_response": {"method": "Perturbation theory in r²SCAN+rVV10 by our DFT code, on a shifted 2×2×2 mesh, with the ions' part from the harmonic modes at Γ. One soft mode can dominate that part in a cell.", "known_error": "These weren't themselves checked against measurements. In 356 oxide cells both constants were a median 2% above those of a method in VASP, whose static constant erred by about 25% against measured oxides. That one was 1.6 to 1.8 times too high for five of nine films with much La or Zr, and only 0.4 to 0.6 of the four highest measured constants, those of Nb₂O₅, SrTa₂O₆, LaLuO₃ and a bismuth borate.", "electronic_dielectric_constant": 4.49, "static_dielectric_constant": 24.7, "mean_born_charges_e": {"Nb": 6.03, "O": -2.53, "Ta": 6.63}}, "run_times": ["r²SCAN+rVV10 relaxation, perturbation theory with a field and Allen–Feldman sums in our DFT code (98 atoms): 612 s on 16 vCPUs (AMD EPYC)."]}